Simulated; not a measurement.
{"formula": "RbTl2InCl6", "space_group": "R-3", "property": "refractive index and optical absorption", "method": {"name": "r²SCAN+rVV10 by independent particles, moved to HSE06's gap, without excitons, local fields, phonons or spin–orbit coupling", "program": "dft", "known_error": "In our tests on 54 crystals with direct gaps over 1.2 eV, it missed the refractive index measured below the gap by 3% on average, while Abbe numbers were about a quarter too high, and absorption near the edge was often only half the measured."}, "notes": ["If p, d or f levels of Tl form a band edge, spin–orbit coupling mixes them, which can brighten a weak or forbidden transition, though not one that parity forbids.", "The onsets rest on HSE06's gap, which is too narrow in such halides, and leave out excitons, which lower a real edge and so take back part of that error. In our tests on five, that gap lay from 1.5 eV under the measured edge of absorption to 0.3 above it.", "In our tests on five halides of Tl or Pb, HSE06's gap with the coupling was 0.4 to 1.0 eV narrower than the measured one.", "Coordinates of k are in the reciprocal axes of the conventional cell.", "The remaining notes are on the crystal's structure and ground state.", "Without spin–orbit coupling, the gap in r²SCAN+rVV10 of a halide of Tl or Pb is typically about 10% too narrow."], "caution": "Some of these results are doubtful; see the notes after them.", "structure": {"cell": {"a": 8.035, "c": 16.761}, "sites": [["Rb", "3a", 0, 0, 0], ["Tl", "6c", 0, 0, 0.2647], ["In", "3b", 0, 0, 0.5], ["Cl", "18f", 0.0329, 0.27, 0.5877]], "relaxed_in": "r²SCAN+rVV10", "starting_structure": "a calculated one from the Alexandria database"}, "values": {"refractive_index_at_long_wavelengths": 1.82, "electronic_permittivity": 3.31, "refractive_index_at_589_nm": 1.86, "birefringence_at_long_wavelengths": 0.004, "birefringence_at_589_nm": 0.004, "abbe_number": 29, "onset_of_direct_absorption_at_1_per_μm_eV": 5.06, "onset_above_band_gap_eV": 0.24, "onset_of_direct_absorption_at_10_per_μm_eV": 5.17, "direct_absorption_at_589_nm_per_μm": 0, "efficiency_of_an_ideal_solar_cell_0.5_μm_thick_by_direct_absorption_percent": 0.0}, "ground_state": {"method": "r²SCAN+rVV10", "program": "dft", "energy_above_hull_meV_per_atom": 43, "magnetic_order": "none"}, "notes_on_the_results": {"notes": ["Every transition is moved up by 0.69 eV, which makes the least direct gap 4.94 eV, as in HSE06. The band gap in HSE06 is 4.82 eV, and without phonons nothing is absorbed between the two.", "The transition across r²SCAN+rVV10's least direct gap, at the zone-boundary point k = (0, 0, 1.5), is forbidden or nearly so: its Kane energy 2|p|²/m is under 0.01 eV. The first transition at that point whose mean Kane energy is 1 eV or more lies 0.81 eV higher.", "The polarisations' onsets lie close together: their spread, from where one reaches 1 per μm to where all do, is 0.06 eV.", "Up to 12 eV, the mean ε₂, smoothed by 0.1 eV, has peaks of 0.94 at 5.2 eV, 5.7 at 7.1 eV, 7.0 at 7.7 eV and 4.3 at 9.6 eV.", "Spin–orbit coupling, which is left out, narrows the least direct gap by 0.21 eV, and may move the onsets by as much.", "The remaining notes are on the crystal's structure and ground state.", "The crystal's relaxation began in space group R3 with 10 atoms in the primitive cell, and ended within 0.03 Å of the higher symmetry of space group R-3."]}, "run_times": {"this_property": ["HSE06 single point with band energies (10 atoms, 3×3×3 k-mesh, bands at 4 k-points): 25 s on 16 vCPUs (Intel Xeon).", "r²SCAN+rVV10 single point with independent-particle optics (10 atoms, 4×4×4 k-mesh, 100 bands, k·p interpolation between the k-points): 78 s on 4 vCPUs (Intel Xeon).", "r²SCAN+rVV10 single point with independent-particle optics (10 atoms, 4×4×4 k-mesh, 1 k-point for the optics, 27 empty bands): 39 s on 4 vCPUs (Intel Xeon).", "Together these used 14 vCPU-minutes."]}}